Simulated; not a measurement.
{"formula": "Tl2Ag2US4", "space_group": "C2/m", "property": "refractive index and optical absorption", "method": {"name": "r²SCAN by independent particles, moved to HSE06's gap, without excitons, local fields, phonons or spin–orbit coupling", "program": "dft", "known_error": "We have no test on magnets, and in our tests on 54 other crystals with direct gaps over 1.2 eV, it missed the refractive index measured below the gap by 3% on average."}, "notes": ["Spin–orbit coupling, which is left out, splits a partly filled f shell, and may change the gap and this spectrum markedly.", "The onsets share the error of HSE06's gap. We have no test on such magnets, and in our tests on four magnetic dioxides of actinides HSE06 missed the measured gap by 0.3 eV on average.", "Coordinates of k are in the reciprocal axes of the conventional cell.", "The remaining notes are on the crystal's structure and ground state.", "A partly filled 5f shell has several states in r²SCAN, and a calculation can end in one that is up to 0.1 eV per atom above the lowest, with another gap and another ranking of the magnetic orders.", "The ground state's moments on uranium are the spins alone, without the orbital moments that spin–orbit coupling brings. The real moments on uranium, and their order, may be quite different, or they may vanish.", "r²SCAN puts the filled 5f levels of uranium too high and the empty ones too low, so the real gap may be much wider than r²SCAN's.", "With spin–orbit coupling a gap in r²SCAN is usually too narrow, so it needn't be nearer the real one than the gap without.", "r²SCAN can choose the wrong magnetic order, or give one to a crystal that really has none."], "caution": "Some of these results are doubtful; see the notes after them.", "structure": {"cell": {"a": 14.103, "b": 4.184, "c": 9.482, "beta": 127.77}, "sites": [["Tl", "4i", 0.3795, 0, 0.2767], ["Ag", "4i", 0.3015, 0, 0.6313], ["U", "2a", 0, 0, 0], ["S", "4i", 0.0753, 0, 0.3402], ["S", "4i", 0.349, 0, 0.9366]], "relaxed_in": "r²SCAN", "starting_structure": "a calculated one, made by putting other elements into a structure from the Materials Project or the Crystallography Open Database and relaxing it with the learned potential PET-OMat"}, "values": {"refractive_index_at_long_wavelengths": 2.64, "electronic_permittivity": 6.96, "refractive_index_at_589_nm": 2.9, "refractive_index_at_589_nm_by_polarisation": {"at 5° from a": 2.76, "nearly perpendicular to the ab plane": 2.96, "along b": 2.98}, "birefringence_at_long_wavelengths": 0.129, "birefringence_at_589_nm": 0.212, "abbe_number": null, "onset_of_direct_absorption_at_1_per_μm_eV": 2.15, "onset_above_band_gap_eV": 0.31, "onset_of_direct_absorption_at_10_per_μm_eV": 2.94, "direct_absorption_at_589_nm_per_μm": 0.58, "efficiency_of_an_ideal_solar_cell_0.5_μm_thick_by_direct_absorption_percent": 15.4}, "ground_state": {"method": "r²SCAN", "program": "dft", "energy_above_hull_meV_per_atom": 0, "magnetic_order": "ferromagnetic", "kind_of_order_is_decided_in_this_method": false}, "notes_on_the_results": {"notes": ["Every transition is moved up by 1.34 eV, which makes the least direct gap 2.08 eV, as in HSE06. The band gap in HSE06 is 1.84 eV, and without phonons nothing is absorbed between the two.", "The transition across r²SCAN's least direct gap, at a point near k = (0.89, 0, −0.76), is weak: its Kane energy 2|p|²/m is 0.03 eV, as a mean over polarisations. The first transition at that point whose mean Kane energy is 1 eV or more lies 2.19 eV higher.", "Some polarisation reaches 1 per μm at 2.09 eV, and at 2.33 eV all of them do, a spread of 0.24 eV. The first polarisation lies along b and the last at 9° from a, 90° apart. In between, the strongest absorption falls back to 1.5 per μm, at 2.32 eV.", "Up to 9 eV, the mean ε₂, smoothed by 0.1 eV, has peaks of 1.6 at 3.0 eV and 12 at 5.7 eV.", "Light of 589 nm lies above the direct gap, so the index there is the real part of a complex one, which we haven't tested and which can change fast with the wavelength. The mean index rises by 0.1406 from 656 to 486 nm, for an Abbe number of 13.5, which doesn't count, since the crystal absorbs at or near those wavelengths.", "Sunlight (AM1.5G) offers 18.4 mA/cm² above the band gap of 1.84 eV, of which a film 500 nm thick on a mirror, with no reflection at its front, absorbs 10.9 by direct transitions. With only the radiative loss of a perfect absorber with that gap, a film's efficiency would be 15.4%. That is as uncertain as the absorption near the edge.", "The shift exceeds the gap that it corrects, so the strength of the absorption near the edge is uncertain. Where that absorption is strong, the index is uncertain too, even at long wavelengths. In a magnet one shift for all transitions is crude, and those within an ion's own shell, which colour many such crystals, are missing. With Tl and uranium, spin–orbit coupling could lower the edge by anything from almost nothing to about 1.2 eV, and no value from this spectrum is corrected for that. If p, d or f levels of Tl and uranium form a band edge, spin–orbit coupling mixes them, which can brighten a weak or forbidden transition, though not one that parity forbids, and can shrink the spread between polarisations. r²SCAN misplaces the f levels of uranium, so the transitions from or to them are unreliable.", "The remaining notes are on the crystal's structure and ground state.", "The magnetic order is undecided, since the lowest states are too close to rank with confidence.", "The magnetic order is in doubt, since the runs that ranked the orders may have filled the orbitals differently."]}, "run_times": {"this_property": ["HSE06 single point with band energies, 2 runs (9 atoms, 45 k-points, bands at 9 k-points, spin-polarised): 5.5 to 22 min each on 16 vCPUs.", "PBEsol+U single point, with its SCF unconverged (9 atoms, 24 k-points, spin-polarised): 98 s on 4 vCPUs (Intel Xeon).", "PBEsol+U single point, 2 runs (9 atoms, 24 k-points, spin-polarised): 17 to 98 s each on 4 vCPUs (Intel Xeon).", "PBEsol+U search for the lowest filling of the orbitals (9 atoms, 24 k-points, spin-polarised, light settings): 4.0 min on 4 vCPUs (Intel Xeon).", "r²SCAN single point with independent-particle optics, 2 runs (9 atoms, 200 k-points, spin-polarised): 55 s (1 k-point for the optics, 26 empty bands) and 7.5 min (53 empty bands, k·p interpolation between the k-points) on 16 vCPUs.", "Together these used 10 vCPU-hours."]}}